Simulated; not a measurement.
{"formula": "AgHg2RhF8", "space_group": "P2/m", "property": "electric field gradients and quadrupole couplings", "method": {"name": "r²SCAN+rVV10", "program": "dft", "known_error": "These runs use's own PAW data, which differ from the ground state's."}, "notes": ["The gradients are for atoms at rest. Vzz is the tensor's principal value of largest size. A coupling is the size of eQVzz/h, for the isotope's tabulated quadrupole moment Q (Stone, IAEA, INDC(NDS)-0833, 2021). A site's number counts its element's sites in the structure's order.", "Spin–orbit coupling is left out, which can move the gradients at and beside Hg. In our tests it moved some heavy elements' by next to nothing, and Bi's in Bi₂Se₃ by over half.", "We haven't compared a gradient at Hg with measurement, so the known error doesn't cover it.", "The remaining notes are on the crystal's structure and ground state.", "r²SCAN+rVV10 puts Cu's and Ag's filled d levels too high, so such a compound's gap is typically 1 to 2 eV too narrow, and can close."], "caution": "Some of these results are doubtful; see the notes after them.", "values": {"sites": {"Ag": {"Vzz_1e21_V_per_m2": 4.75, "asymmetry": 0.85}, "Hg": {"Vzz_1e21_V_per_m2": 16.7, "asymmetry": 0.67, "Vzz_axis": "at 89° to its shortest bond (to F)", "isotope": "201Hg", "quadrupole_coupling_size_MHz": 156, "highest_NQR_line_MHz": 83.5}, "Rh": {"Vzz_1e21_V_per_m2": -7.59, "asymmetry": 0.38}, "F1": {"Vzz_1e21_V_per_m2": 5.03, "asymmetry": 0.68}, "F2": {"Vzz_1e21_V_per_m2": 11.6, "asymmetry": 0.69}, "F3": {"Vzz_1e21_V_per_m2": 13.0, "asymmetry": 0.31}}}, "structure": {"cell": {"a": 4.225, "b": 7.397, "c": 5.28, "beta": 100.56}, "sites": [["Ag", "1a", 0, 0, 0], ["Hg", "2l", 0.5, 0.2468, 0.5], ["Rh", "1b", 0, 0.5, 0], ["F", "2m", 0.4543, 0, 0.743], ["F", "2n", 0.4239, 0.5, 0.2284], ["F", "4o", 0.0593, 0.2977, 0.766]], "relaxed_in": "r²SCAN+rVV10", "starting_structure": "a calculated one from the Alexandria database"}, "ground_state": {"method": "r²SCAN+rVV10", "program": "dft", "energy_above_hull_meV_per_atom": 38, "magnetic_order": "none"}, "notes_on_the_results": {"notes": ["Where the asymmetry is near 1, Vzz's sign and axis say little.", "The remaining notes are on the crystal's structure and ground state.", "The crystal's strongest bonds, judged by their lengths, formed layers before its relaxation, and now form a three-dimensional network."]}, "run_times": {"this_property": ["r²SCAN+rVV10 single point with electric field gradients (12 atoms, 240 k-points): 30 s on 4 vCPUs (Intel Xeon)."]}}